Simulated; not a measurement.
{"formula": "Pt2Al3", "space_group": "P-3m1", "property": "Raman spectrum", "method": {"name": "harmonic modes at Γ, from force constants by perturbation theory in r²SCAN", "program": "The DFT code, with our own scripts for the modes and their symmetries", "known_error": "In our tests on 8 metals, half of 23 measured Raman lines were met within 2.1%, but three were 13 to 15% off."}, "notes": ["The lines' areas aren't calculated.", "The k-points can move a metal's low modes far: in our tests a denser mesh raised one by half in one metal, and made a large imaginary one real in another.", "The values leave out spin–orbit coupling."], "caution": "Some of these results are doubtful; see the notes after them.", "values": {"lines_allowed_by_symmetry": 4, "strongest_line_cm-1": null, "strongest_line_percent_of_area": null, "strongest_line_efficiency_1e-9_per_cm_per_sr": null, "total_efficiency_1e-9_per_cm_per_sr": null, "lines": [{"frequency_cm-1": 112, "symmetry": "Eg", "kinetic_energy_and_motion": "Pt 97%"}, {"frequency_cm-1": 144, "symmetry": "A1g", "kinetic_energy_and_motion": "Pt 98%"}, {"frequency_cm-1": 271, "symmetry": "Eg", "kinetic_energy_and_motion": "Al 97%"}, {"frequency_cm-1": 358, "symmetry": "A1g", "kinetic_energy_and_motion": "Al 98%"}], "optical_modes_by_where_symmetry_allows_them": {"Raman": "2A1g + 2Eg", "infrared": "2A2u + 2Eu"}}, "structure": {"cell": {"a": 4.208, "c": 5.196}, "sites": [["Pt", "2d", "1/3", "2/3", 0.1661], ["Al", "1a", 0, 0, 0], ["Al", "2d", "1/3", "2/3", 0.647]], "relaxed_in": "r²SCAN", "starting_structure": "a calculated one from the Materials Project"}, "ground_state": {"method": "r²SCAN", "program": "dft", "energy_above_hull_meV_per_atom": 0, "magnetic_order": "none"}, "notes_on_the_results": {"notes": ["In r²SCAN the crystal has no gap, so any laser would be in resonance.", "A separate calculation of its harmonic spectrum, by frozen waves, found no imaginary mode at its own wavevectors.", "The remaining notes are on the crystal's structure and ground state.", "Learned potentials relaxed some other structures of this formula and put them higher, and DFT didn't calculate them, so one may still be lower."]}, "run_times": {"this_property": ["r²SCAN DFPT Γ-point phonons with their ground state (5 atoms, 1,152 k-points): 99 s on 16 vCPUs (AMD EPYC)."]}}